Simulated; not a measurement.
{"formula": "Ni8Pd", "space_group": "I4/mmm", "property": "magnetic ground state among collinear orders", "method": {"name": "r²SCAN", "program": "dft", "known_error": "On metals of V to Ni other than oxides and halides in our tests, it told rightly whether a magnet has a net moment or is an antiferromagnet in 82 of 96, made strong magnets' net moments 14% too large on average, and gave moments to 13 of 22 that have no magnetic order. Its competing phases and elements may have used one too. Put on one zero, their energies agreed within 0.13 meV per atom in nine of ten, but about one magnetic run in fifty ended in another state."}, "notes": ["The moments are spins alone, and a site's is that within a sphere whose radius is about 0.4 of its atom's shortest bond.", "A label such as Ni1 counts that element's sites, in the structure's order.", "Moments that are too large can reverse the polarisation's sign, as they do in iron.", "In our tests r²SCAN made most magnetic metals' net moments too large, a few by over half. A weak moment can be several times too large, and even a large one may not be real."], "caution": "Some of these results are doubtful; see the notes after them.", "structure": {"cell": {"a": 7.509, "c": 3.529}, "sites": [["Ni", "8h", 0.3278, 0.3278, 0], ["Ni", "8i", 0.3384, 0, 0], ["Pd", "2a", 0, 0, 0]], "relaxed_in": "r²SCAN", "starting_structure": "a calculated one from the Alexandria database"}, "values": {"magnetic_order": "ferromagnetic", "kind_of_order_is_decided_in_this_method": true, "net_moment_μB_per_formula_unit": 6.43, "magnetisation_T": 0.75, "site_moments_μB": {"Ni1": 0.84, "Ni2": 0.86, "Pd": 0.26}, "spin_polarisation_at_fermi_level_percent": -76, "list_of_orders": [{"order": "parallel spins", "energy_meV_per_magnetic_atom": 0}, {"order": "spins opposed in none of the Ni2–Ni2 pairs at 2.46 Å and all at 3.59 Å (0.9 μB on only half of the Ni and no moment on Pd)", "energy_meV_per_magnetic_atom": 79}, {"order": "spins opposed in half of the Ni1–Ni1 pairs at 2.42 Å, half of the Ni2–Ni2 pairs at 2.46 Å, none of the Ni1–Ni2 pairs at 2.46 Å and none of the Ni2–Ni2 pairs at 3.59 Å (0.7 μB on Ni and no moment on Pd)", "energy_meV_per_magnetic_atom": 90}, {"order": "spins opposed in all of the Ni1–Ni1 pairs at 2.42 Å, all of the Ni2–Ni2 pairs at 2.46 Å, all of the Ni1–Ni2 pairs at 2.46 Å and none of the Ni2–Ni2 pairs at 3.59 Å (0.4 to 0.7 μB on Ni)", "energy_meV_per_magnetic_atom": 109}]}, "ground_state": {"method": "r²SCAN", "program": "dft", "energy_above_hull_meV_per_atom": 23}, "notes_on_the_results": {"notes": ["By their coarse meshes of k-points, the list's energies can be several meV off.", "The polarisation is averaged over about 0.1 eV, and is negative since it favours the minority spin.", "This is the lowest state found from 11 collinear starts. The list's distances and energies, per Ni, are from rougher runs with fewer k-points, on the structure relaxed from parallel spins. With the two compared states relaxed and with the full k-points, the best other state lies 79 meV per Ni higher. The list leaves out further states, from +110 up."]}}